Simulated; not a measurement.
{"film": "amorphous In–Ga–Zn oxide (In:Ga:Zn = 5:1:6)", "defect": "an oxygen vacancy", "method": "Plane-wave PAW DFT in VASP 6.6.1, with the potentials In_d, Ga_d_GW, Zn, O and H, at 450 eV, in a periodic amorphous cell of about 72 metal atoms, made self-consistent at the one k-point (¼, ¼, ¼). Each run begins with a rough one in PBEsol, which in a charged cell gives a BRMIX warning, as it starts from neutral atoms. Every run is a single point at a structure that r²SCAN relaxed in our DFT code, in a cell that a learned potential had quenched. A defect's structure is a minimum from a search about one site. It needn't be the lowest there, nor its charge the stable one. The cell has one defect for about 100 O, and a uniform background cancels any charge. Its O are matched to the perfect film's by the least movement, which also names any vacant site, and a distance from the defect is from the nearest of that site and its H. r²SCAN and LAK are meta-GGAs, and HSE06 is a screened hybrid. A hyperfine coupling, as ESR or ENDOR sees it, is between the cell's one unpaired electron and a nucleus, with the atoms at rest, scalar relativity and no spin–orbit coupling. It has an isotropic (Fermi contact) part and a dipolar one, and its principal values include both. The core's polarisation is included for O, and left out for the metals. The nuclear g-factors are 5.586 for ¹H, −0.758 for ¹⁷O, 1.231 for ¹¹⁵In, 1.344 for ⁶⁹Ga and 0.350 for ⁶⁷Zn, from PySCF's table. An atom's spin is that within its own sphere, so the atoms' spins add up to less than one, and H's small sphere holds only about 37% of a neutral H atom's. The spread is the share of the atoms over which the spin lies, by the participation ratio of their spins' sizes. The pattern's standard deviation is that in field of all the ESR lines together, resolved splittings included, from the couplings of all the cell's In, Ga and H, taken as those isotopes, over all directions, at a g of 2 and in a much greater field. It isn't one line's width, and where one nucleus gives most of it, ESR may see separate lines. In, Ga and Zn count as bonded to O within 2.65, 2.35 and 2.5 Å, and to H within 2.45, 2.2 and 2.25, and H to O within 1.3.", "film's_making": "The film is modelled by 7 cubic, periodic and stoichiometric cells of 162 atoms, with no surface and no hydrogen of their own. A learned potential cooled each from a melt, at 10 K/ps from 1,900 to 700 K, at no pressure. 1 more of this film's cells was dropped for beginning to crystallise. r²SCAN relaxed the cells to zero pressure, though a cube keeps a shear stress of about 1 GPa, and aged them: it put a vacancy (neutral, and +2) or a proton at each O, or a hydride beside each metal atom, relaxed, undid that and relaxed again, and kept any form that was over 0.04 eV lower with no O–O or metal–metal bond. A wider search can still find lower ones. A sputtered or ALD film isn't made so, and its structure may differ.", "known_errors": "Such a form is almost never the stable one, and many sites have none. Of about 2,100, 99% lay over the mean of the two neighbouring charges in HSE06, and a neutral H atom by 1.7 to 3.2 eV. In eight small radicals in r²SCAN, each element's largest principal values were on average within 3% of those of PySCF with all electrons. In another, whose spin lies in a p orbital of O, r²SCAN's isotropic part there was 50% too large, and HSE06's 4%. At a Zn with spin in its d shell, the core's term that is left out can exceed the isotropic coupling. In six defects' cells in r²SCAN, four k-points moved the largest isotropic coupling by at most 3%, though in three the gap closed, so a larger cell, which wasn't tried, might not hold the electron so. LAK's and HSE06's values are at r²SCAN's structure, and would differ at their own. No second code has repeated a film.", "lab_check": "Against the largest principal values at ten nuclei, of interstitial Zn in ZnSe, H in CaF₂, muonium in MgO and the radicals ZnH, GaO and InO, HSE06's median miss was 5%, with eight within 30%, which passes our bars of 15% and three quarters. r²SCAN's was 5%, and LAK's 6%. But the only Ga and In among them, in GaO and InO, were 46 and 68% too small in HSE06, 30 and 44% in r²SCAN, and 10 and 12% in LAK. We found no measured coupling of a vacancy, or in a film.", "series": "Hyperfine couplings: oxygen vacancies in amorphous In–Ga–Zn oxide (In:Ga:Zn = 5:1:6)", "cell": {"name": "cell 6, site 120", "atoms_with_no_defect": "In30 Ga6 Zn36 O90", "side_Å": 12.75, "film's_density_g/cm³": 6.14}, "charge": "+1", "metals_about_the_vacant_site_in_the_perfect_film": "In2Zn2", "atoms_within_4_Å_of_the_defect_or_described_below,_by_their_numbers_in_this_cell,_xyz_in_Å": "the vacant site: 0.00 0.00 0.00; In 4: -0.22 0.37 -1.96; Zn 37: 0.30 -0.34 1.99; In 10: 2.04 -1.39 -0.39; O 96: -1.52 -0.94 1.90; O 86: 0.38 -2.67 -0.30; Zn 42: -2.58 0.35 0.88; O 90: 1.92 -1.26 1.74; O 147: 1.21 2.10 -1.67; O 100: 1.96 -0.50 -2.29; O 87: -1.84 1.87 -1.57; Zn 67: -1.08 -2.67 1.06; O 110: -1.63 -1.42 -2.35; O 77: 0.48 1.28 2.95; Zn 55: -0.69 2.65 2.32; O 152: -2.45 2.05 1.68; O 108: -3.70 -0.32 -0.47; Zn 70: -3.04 -2.08 -1.05; O 85: -0.59 3.77 0.71; O 73: 3.90 0.04 -0.35; In 23: 3.19 1.50 -1.75; In 1: 3.29 -0.95 -3.92; In 12: 0.98 3.55 -3.11", "about_this_form": ["In r²SCAN this form's highest filled level lies over the conduction edge or within 0.6 eV of it, so in a larger cell the band may take its electrons."], "electrons": "one more than O²⁻, OH⁻, H⁻ and H₂ need", "energy_over_the_mean_of_the_two_neighbouring_charges'_forms_in_HSE06_in_dft,_which_is_positive_if_this_form_is_never_the_stable_one_eV": 0.07, "spin's_spread": {"r²SCAN": 0.092, "LAK": 0.076, "HSE06": 0.067}, "atom_with_the_most_spin_in_its_sphere": {"r²SCAN": "In 4", "LAK": "In 4", "HSE06": "In 4"}, "nuclei,_which_are_any_H_and_the_atoms_with_the_most_spin_or_contact_density": [{"nucleus": "¹¹⁵In of atom 4", "neighbours": "O at 2.09, 2.24, 2.26, 2.31 and 2.36 Å; nearest metal In at 3.26 Å", "from_the_defect_Å": 2.0, "in_the_perfect_film": "O at 2.05, 2.07, 2.24, 2.25, 2.34 and 2.40 Å; nearest metal In at 3.18 Å", "moved_from_there_Å": 0.1, "spin_in_s,_p_and_d": {"r²SCAN": "0.095 0.043 0.003", "LAK": "0.105 0.049 0.001", "HSE06": "0.116 0.045 0.004"}, "isotropic_coupling_MHz": {"r²SCAN": 2900, "LAK": 2935, "HSE06": 3305}, "principal_values_MHz": {"r²SCAN": [2854, 2855, 2990], "LAK": [2882, 2882, 3040], "HSE06": [3253, 3253, 3408]}}, {"nucleus": "¹⁷O of atom 100", "neighbours_(and_how_many_O_each_metal_has)": "In at 2.09 Å (5 O), In at 2.15 Å (6 O), In at 2.36 Å (5 O), In at 2.41 Å (5 O)", "from_the_defect_Å": 3.05, "in_the_perfect_film": "In at 2.11 Å (6 O), In at 2.14 Å (6 O), In at 2.34 Å (6 O), In at 2.39 Å (5 O)", "moved_from_there_Å": 0.05, "spin_in_s,_p_and_d": {"r²SCAN": "0.010 0.031 0.000", "LAK": "0.010 0.036 0.000", "HSE06": "0.012 0.031 0.000"}, "isotropic_coupling_MHz": {"r²SCAN": -90, "LAK": -92, "HSE06": -105}, "principal_values_MHz": {"r²SCAN": [-83, -84, -103], "LAK": [-85, -86, -105], "HSE06": [-97, -98, -119]}}, {"nucleus": "¹⁷O of atom 110", "neighbours_(and_how_many_O_each_metal_has)": "Zn at 2.02 Å (4 O), Zn at 2.03 Å (4 O), In at 2.21 Å (6 O), In at 2.31 Å (5 O)", "from_the_defect_Å": 3.19, "in_the_perfect_film": "Zn at 2.00 Å (4 O), Zn at 2.03 Å (4 O), In at 2.18 Å (6 O), In at 2.40 Å (6 O)", "moved_from_there_Å": 0.03, "spin_in_s,_p_and_d": {"r²SCAN": "0.006 0.030 0.000", "LAK": "0.006 0.034 0.000", "HSE06": "0.007 0.029 0.000"}, "isotropic_coupling_MHz": {"r²SCAN": -56.3, "LAK": -57.5, "HSE06": -63.3}, "principal_values_MHz": {"r²SCAN": [-50.6, -50.6, -67.7], "LAK": [-51.4, -51.6, -69.4], "HSE06": [-57.3, -57.5, -75.1]}}, {"nucleus": "¹¹⁵In of atom 10", "neighbours": "O at 2.09, 2.09, 2.10, 2.14 and 2.34 Å; nearest metal Zn at 2.90 Å", "from_the_defect_Å": 2.5, "in_the_perfect_film": "O at 2.09, 2.11, 2.16, 2.17, 2.31 and 2.40 Å; nearest metal Zn at 2.90 Å", "moved_from_there_Å": 0.2, "spin_in_s,_p_and_d": {"r²SCAN": "0.015 0.006 0.005", "LAK": "0.014 0.006 0.005", "HSE06": "0.018 0.008 0.005"}, "isotropic_coupling_MHz": {"r²SCAN": 457, "LAK": 407, "HSE06": 504}, "principal_values_MHz": {"r²SCAN": [444, 446, 481], "LAK": [391, 393, 436], "HSE06": [489, 491, 533]}}, {"nucleus": "¹¹⁵In of atom 1", "neighbours": "O at 2.14, 2.15, 2.16, 2.18, 2.20 and 2.33 Å; nearest metal Zn at 3.13 Å", "from_the_defect_Å": 5.2, "in_the_perfect_film": "O at 2.14, 2.14, 2.16, 2.18, 2.20 and 2.35 Å; nearest metal Zn at 3.14 Å", "moved_from_there_Å": 0.05, "spin_in_s,_p_and_d": {"r²SCAN": "0.009 0.005 0.001", "LAK": "0.009 0.005 0.001", "HSE06": "0.010 0.006 0.001"}, "isotropic_coupling_MHz": {"r²SCAN": 278, "LAK": 249, "HSE06": 288}, "principal_values_MHz": {"r²SCAN": [273, 273, 289], "LAK": [243, 243, 261], "HSE06": [281, 282, 301]}}, {"nucleus": "¹¹⁵In of atom 12", "neighbours": "O at 2.06, 2.07, 2.13, 2.24 and 2.26 Å; nearest metal Zn at 3.00 Å", "from_the_defect_Å": 4.82, "in_the_perfect_film": "O at 2.03, 2.06, 2.12, 2.24 and 2.25 Å; nearest metal Zn at 2.98 Å", "moved_from_there_Å": 0.08, "spin_in_s,_p_and_d": {"r²SCAN": "0.006 0.002 0.000", "LAK": "0.006 0.002 0.000", "HSE06": "0.006 0.002 0.000"}, "isotropic_coupling_MHz": {"r²SCAN": 184, "LAK": 166, "HSE06": 175}, "principal_values_MHz": {"r²SCAN": [181, 182, 188], "LAK": [163, 164, 172], "HSE06": [172, 173, 180]}}], "ESR_pattern's_standard_deviation_mT": {"whole": {"r²SCAN": 304.6, "LAK": 306.5, "HSE06": 345.8}, "without_the_nucleus_that_adds_most": {"r²SCAN": 64.9, "LAK": 56.7, "HSE06": 67.2}}, "run_times": ["r²SCAN single point with spin, and hyperfine couplings, in VASP (161 atoms): 2,650 s on 16 vCPUs (AMD EPYC).", "LAK single point with spin, and hyperfine couplings, in VASP (161 atoms): 3,230 s on 16 vCPUs (AMD EPYC).", "HSE06 single point with spin, and hyperfine couplings, in VASP (161 atoms): 3,831 s on 32 vCPUs (AMD EPYC)."]}